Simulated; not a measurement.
{"step": "Pt(CH3)2(CO)2* → Pt(CH3)2(CO)* + CO*", "covered_by": "I*, 9 in the cell, or 5.7 a nm²", "face": "PtSi(011)", "about": "Part of a network of reactions for the thermal atomic layer deposition of PtSi on itself. The slab was cut from the crystal at rev-vdW-DF2's lattice (a = 5.657, b = 3.626, c = 5.967 Å), and is 8.2 Å thick, with its lowest 50% of atoms held and Si outermost. In rev-vdW-DF2 it had the lowest surface energy of 37 endings of 9 low-index faces that aren't polar, each in its smallest cell, at chemical potentials midway between those of the film's equilibria with its two neighbouring solids. In rev-vdW-DF2's tests of this slab with Cl, CO and an adatom, a finer k-mesh than the energies' moved an energy of adsorption by up to 0.02 eV (1.4%), and more held layers by 0.11 eV (9.7%), where the percentages are of those energies' mean size.", "method": "Plane-wave PAW DFT in our DFT code. rev-vdW-DF2 made the structures and vibrations, from starts that learned potentials proposed, and r²SCAN+rVV10, optB88-vdW and RPBE are single points on those structures. optB88-vdW is close kin to rev-vdW-DF2, so their agreement shows little. RPBE has no dispersion, so it binds large fragments too weakly, to the slab and to each other. A star marks what is adsorbed. Energies are electronic, with no zero-point energy unless they say so. PET-MAD ran with D3 dispersion. The slab is Pt48Si48, with its lowest 48 atoms held, in a cell of 1.58 nm² by 27.5 Å, with a dipole correction. Its k-mesh is 2×2 shifted for structures and 2×2 shifted for energies, which are extrapolated from a Gaussian smearing of 0.2 eV. Each energy had a search for lower electronic states. rev-vdW-DF2's also tested for a magnet, and the other methods have spin only where it found one. In a bond or a structure the slab's atoms are marked (s) and the layer's (l), and z is from the slab's highest atom under the layer alone. Atoms count as bonded within 1.22 times the sum of their covalent radii plus 0.1 Å, and hollows of different stacking aren't told apart. Wavenumbers are with the slab held still, so by the reduced mass the stretch of a bond to one of its atoms is too low, by up to about half where that atom is much the lighter. The layer is held still too, so the stretch of a heavy atom's bond to one of its light atoms can be several times too low. The layer's copies are spectators, and whatever the equation names is added to them. Every structure has that same count, which stay whole on the slab but are arranged anew, and its energy is taken against the layer alone, as its own search arranged it, which needn't be the lowest way. What is added can squeeze the spectators into the rest of a small cell, which can cost more than on a wide face at this coverage. Only a metal atom that is added, bare or in a complex, may bond to spectators, and not if one of its ligands is their like. Any other bond to one counts as another species, and so as another step. Whether such a layer would form, or last at a process's temperature, isn't tested here. Each reactant and product is at its lowest found, in a cell of its own with the whole layer. But Pt(CH3)2(CO)2* was sought by landing the free molecule, so a lower form may lie behind a barrier. A path may pass through such a form, and the values still count from the given one.", "the_layer_alone_in_rev-vdW-DF2": {"copies_by_their_bonds": {"I to 1 Si": 8, "I to 2 Pt and 1 Si": 1}, "it_rebuilds_the_face": "It moves atoms of the slab by up to about 0.9 Å."}, "search": "The learned potential PET-MAD began 18 scans and 40 guesses with the bonds half made, tried tops in 112 further arrangements of the spectators, and refined the lowest. DFT tried 2 of its lowest paths, and a lower one may exist. Moves between sites, of the spectators too, are taken to be faster than the step.", "known_errors": ["Against 15 barriers of small molecules on Ru, Rh, Ir and NiAl, derived from measurements (three are those of functionals that match molecular beams, one of them RPBE), the mean absolute error was 0.41 eV (46% of the mean size) in rev-vdW-DF2, 0.50 (55%) in r²SCAN+rVV10, 0.35 (39%) in optB88-vdW and 0.16 (18%) in RPBE. On average rev-vdW-DF2 put the 7 from the gas 0.56 eV (77%) too low, the 5 splittings on the surface 0.29 eV (31%) too low and the 3 recombinations 0.28 eV (22%) too high. In rev-vdW-DF2, 29 differences between them of over 0.2 eV (0.87 on average) were 58% off, and 86% had the right sign. So rev-vdW-DF2 missed our pass mark (0.2 eV and 25%, with differences under 50% off and 85% right in sign). RPBE met it. Trends between faces are barely tested. No measured case had a halogen, a precursor or a large ligand, or was on Mo or a silicide.", "In all 26 whole reactions that were checked against tabulated enthalpies (of metal halides, carbonyls and RuO₄), all four methods put the way from the gaseous precursor to the film too far uphill, by a mean 1.6 to 1.9 eV a molecule (47% to 57% of the mean size). Their spread doesn't show this error, and how it's shared among the steps is unknown.", "That check is of clean faces. Among spectators only two values were checked, water's binding among O on Ru and CO's barrier to burning among O on Rh (with 0.44 of a layer, against the measured 0.5), and the mean absolute error was 0.18 eV (20% of the mean size) in rev-vdW-DF2, 0.33 (37%) in r²SCAN+rVV10, 0.18 (21%) in optB88-vdW and 0.27 (30%) in RPBE. These are too few for a pass.", "A lower arrangement may exist. A fragment that is no step's reactant has seldom had such a start.", "Of 161 random states and tops on covered faces, a search twice as long from another seed found one lower by over 0.1 eV for 29 (18%), by 1.12 eV at most, and only a higher one for 25. It found one for 1 of the 2 that had none.", "In 14 random cases with no spin in the narrower cells, VASP's r²SCAN+rVV10 gave the saddles' heights over their two ends within 0.008 eV of this program's on average (1.0% of their mean size), and 0.04 eV at worst."], "outcome": "In DFT a rough band between a minimum of the reactants and one of the products showed no saddle above both, so the top is the highest minimum on it.", "top_above_the_reactants_eV": {"covered": {"rev-vdW-DF2": 0.93, "r²SCAN+rVV10": 0.99, "optB88-vdW": 0.94, "RPBE": 1.16, "range": "0.23 eV, 23% of their mean size (0.06 eV without RPBE)"}, "clean": {"rev-vdW-DF2": 0.52, "r²SCAN+rVV10": 0.4, "optB88-vdW": 0.61, "RPBE": 0.62}}, "top_above_the_free_molecule_eV": {"covered": {"rev-vdW-DF2": 0.5, "r²SCAN+rVV10": 0.46, "optB88-vdW": 0.35, "RPBE": 1.44, "range": "1.09 eV, 159% of their mean size (0.15 eV without RPBE)", "signs": "agree"}, "clean": {"rev-vdW-DF2": -0.83, "r²SCAN+rVV10": -1.23, "optB88-vdW": -0.83, "RPBE": 0.42}}, "rise_of_the_top_from_the_clean_face_eV": {"rev-vdW-DF2": 1.33, "r²SCAN+rVV10": 1.7, "optB88-vdW": 1.18, "RPBE": 1.02, "range": "0.68 eV, 52% of their mean size (0.52 eV without RPBE)", "signs": "agree"}, "rates": {"about": "By transition-state theory, at kT/h over the highest in free energy of the top and the two sides, with no tunnelling, diffusion or count of equivalent paths. Where two fragments meet, a constant is per site, and is to be multiplied by both coverages. The adsorbate's atoms vibrate harmonically on a rigid slab, with imaginary modes and those under 50 cm⁻¹ raised to that, which understates the entropy of what is loosely bound. They leave out the layer's own vibrations and the entropy of its arrangements. The products apart have no energy here, so no rise to them is counted.", "°C": [200, 300, 400], "forward": {"rev-vdW-DF2_zero_point_change_to_the_top_eV": -0.06, "rev-vdW-DF2_prefactor_over_the_top_at_300_°C_per_s": "2.5e+14", "log10_rate_constant_per_s": {"rev-vdW-DF2": [4.9, 6.7, 8.0], "r²SCAN+rVV10": [4.3, 6.2, 7.5], "optB88-vdW": [4.8, 6.6, 7.9], "RPBE": [2.5, 4.7, 6.3], "range": [2.4, 2.0, 1.7], "range_without_RPBE": [0.6, 0.5, 0.5]}}, "from_the_gas": {"about": "Of an ideal gas that is trapped at every collision, and then either leaves or takes this step, on 15 sites a nm². It assumes a free way to where the path begins, which may be a ready hole in the layer, so the real chance may be orders of magnitude lower.", "collisions_per_site_and_s_at_10_Pa": [4800.0, 4400.0, 4000.0], "log10_chance_per_collision_if_the_way_in_is_free": {"rev-vdW-DF2": [-8.3, -7.1, -6.2], "r²SCAN+rVV10": [-7.9, -6.8, -5.9], "optB88-vdW": [-6.7, -5.8, -5.1], "RPBE": [-18.3, -15.4, -13.3], "range": [11.6, 9.6, 8.2], "range_without_RPBE": [1.6, 1.3, 1.1]}}}, "in_rev-vdW-DF2": {"apart": {"Pt(CH3)2(CO)2*": "it lies clear of the slab"}, "along_the_path": {"before": {"eV_against_the_top_on_the_structures_mesh": -0.11, "parting_Pt1–C12_Å": 2.03, "bonded": "it lies clear of the slab; Pt to a spectator's I (×2)"}, "top": {"eV_against_the_top_on_the_structures_mesh": 0.0, "parting_Pt1–C12_Å": 3.12, "bonded": "it lies clear of the slab; Pt to a spectator's I (×2)"}, "after": {"eV_against_the_top_on_the_structures_mesh": 0.0, "parting_Pt1–C12_Å": 3.12, "bonded": "it lies clear of the slab; Pt to a spectator's I (×2)"}}, "at_the_top": {"bonds_to_the_slab_Å": "none, and the nearest contact is 4.10 Å", "own_bonds_Å": {"Pt1–C2": 2.08, "Pt1–C6": 2.08, "Pt1–C10": 1.93, "C10–O11": 1.15, "C12–O13": 1.14}, "bader_charge_e": -0.1, "bader_charges_e": {"Pt1": 0.32, "C2": -0.19, "C6": -0.1, "C10": 1.02, "O11": -1.12, "C12": 1.11, "O13": -1.14}, "work_function_eV": {"the_layer_alone": 4.97, "with_it": 5.03}, "wavenumbers_cm-1": "19i 17 24 35 47 52 58 74 75 97 118 127 135 150 175 271 410 450 485 530 544 761 801 821 858 1199 1218 1394 1404 1416 1419 2023 2095 2922 2950 2994 3016 3036 3052", "to_the_nearest_spectators_Å": ["Pt1–I(l) 2.77", "Pt1–I(l) 2.97", "H3–I(l) 3.29"], "structure_Å": "Pt1 0.00 0.00 3.75; C2 1.02 1.82 3.85; H3 2.01 1.73 4.31; H4 0.41 2.51 4.46; H5 1.13 2.27 2.85; C6 1.48 -0.70 5.04; H7 2.44 -0.62 4.52; H8 1.30 -1.74 5.32; H9 1.48 -0.06 5.93; C10 -1.04 -1.61 3.94; O11 -1.71 -2.50 4.23; C12 -2.06 1.08 5.84; O13 -1.69 1.94 6.48; I(l) -1.88 1.20 2.10; I(l) 1.31 -0.62 1.16; I(l) 4.38 1.71 2.03"}}, "notes": ["Pt(CH3)2(CO)2* is bound differently on the clean face (Pt to 1 Si; C to 1 Si), so the two faces' values are of unlike states.", "The two faces' tops are bound in unlike ways, so their difference includes a change of path.", "In RPBE the reactant lies above the free molecule at this structure, so barriers and rates from that state mean little there."], "doubts": ["Some of these results are doubtful; see the notes after them."], "notes_on_the_results": {"doubts": ["Pt(CH3)2(CO)2*, with the layer, moves an atom of the slab by about 0.85 Å, so it doesn't simply lie on the face as that was cut.", "On PET-MAD 23 of 112 starts of Pt(CH3)2(CO)2* on the clean face broke up, so it may split as it lands. Its state is only the lowest that stayed whole.", "Another path has a saddle in rev-vdW-DF2, at +0.18 eV from this top."]}, "run_times": ["a search for a fragment's layers with the learned potential PET-MAD (116 atoms): 3,617 s on 16 vCPUs (AMD EPYC).", "anneals by molecular dynamics, and relaxations with a learned potential, and not DFT (105 atoms): 71 s on one shared H100.", "relaxations with a learned potential, and not DFT (105 atoms): 2 s on one shared H100.", "rev-vdW-DF2 relaxation of a slab in our DFT code, 5 runs (105 atoms): 130 to 288 s each on 16 vCPUs (AMD EPYC, Intel Xeon).", "rev-vdW-DF2 single point on a slab in our DFT code, with a search for lower electronic states, 4 runs (105 to 118 atoms): 48 to 447 s each on 16 vCPUs (AMD EPYC, Intel Xeon).", "a search for a fragment's poses with the learned potential PET-MAD (109 atoms): 2,418 s on 16 vCPUs (Intel Xeon).", "a search for a step's saddles with the learned potential PET-MAD, 2 runs (109 to 118 atoms): 2,084 to 2,591 s each on 16 vCPUs (Intel Xeon).", "a search for a fragment's poses among spectators with the learned potential PET-MAD (118 atoms): 1,915 s on 16 vCPUs (AMD EPYC).", "rev-vdW-DF2 search for a saddle and its ends in our DFT code, with the learned potential PET-MAD choosing the steps (118 atoms): 3,742 s on 16 vCPUs (Intel Xeon).", "r²SCAN+rVV10 single point on a slab in our DFT code, with a search for lower electronic states, 2 runs (105 to 118 atoms): 158 to 374 s each on 16 vCPUs (AMD EPYC, Intel Xeon).", "optB88-vdW single point on a slab in our DFT code, with a search for lower electronic states, 2 runs (105 to 118 atoms): 52 to 99 s each on 16 vCPUs (AMD EPYC, Intel Xeon).", "RPBE single point on a slab in our DFT code, with a search for lower electronic states, 2 runs (105 to 118 atoms): 36 to 104 s each on 16 vCPUs (AMD EPYC, Intel Xeon).", "rev-vdW-DF2 force constants of an adsorbate by finite differences in our DFT code, 3 runs (118 atoms): 843 to 1,261 s each on 16 vCPUs (AMD EPYC, Intel Xeon)."]}